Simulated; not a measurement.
{"formula": "RbCd2GaO4", "space_group": "I-42m", "property": "electric field gradients and quadrupole couplings", "method": {"name": "r²SCAN", "program": "dft", "known_error": "In our tests on 74 crystals, 83 quadrupole couplings of various elements lay typically 10% from the measured ones, and within 25% four times in five, though small ones can be far off."}, "notes": ["The gradients are for atoms at rest. Vzz is the tensor's principal value of largest size. A coupling is the size of eQVzz/h, for the isotope's tabulated quadrupole moment Q (Stone, IAEA, INDC(NDS)-0833, 2021).", "The remaining notes are on the crystal's structure and ground state.", "The gap of an oxide of Zn, Cd, In or tetravalent Sn in r²SCAN is often half the real one."], "values": {"sites": {"Rb": {"Vzz_1e21_V_per_m2": 1.04, "asymmetry": 0.0, "isotope": "87Rb", "quadrupole_coupling_size_MHz": 3.36, "highest_NQR_line_MHz": 1.68}, "Cd": {"Vzz_1e21_V_per_m2": 15.8, "asymmetry": 0.0}, "Ga": {"Vzz_1e21_V_per_m2": -1.3, "asymmetry": 0.0, "Vzz_axis": "along c", "isotope": "69Ga", "quadrupole_coupling_size_MHz": 5.39, "highest_NQR_line_MHz": 2.7}, "O": {"Vzz_1e21_V_per_m2": -8.21, "asymmetry": 0.13, "isotope": "17O", "quadrupole_coupling_size_MHz": 5.08, "highest_NQR_line_MHz": 1.52}}}, "structure": {"cell": {"a": 5.666, "c": 7.682}, "sites": [["Rb", "2a", 0, 0, 0], ["Cd", "4d", 0, 0.5, 0.25], ["Ga", "2b", 0, 0, 0.5], ["O", "8i", 0.188, 0.188, 0.3594]], "relaxed_in": "r²SCAN", "starting_structure": "a calculated one from the Alexandria database"}, "ground_state": {"method": "r²SCAN", "program": "dft", "energy_above_hull_meV_per_atom": 82, "magnetic_order": "none"}, "notes_on_the_results": {"notes": ["By Löwdin's projections, Ga's p orbital along the axis of Vzz holds 0.49 electrons, and the two across it 0.48 each on average. These counts move charge from anions to cations, so they compare only between sites with like neighbours, and to about 0.03 electron. In our tests an imbalance of under 0.2 electron followed the gradient poorly."]}, "run_times": {"this_property": ["r²SCAN single point with electric field gradients (8 atoms, 7×7×7 k-mesh): 10 s on 4 vCPUs (Intel Xeon).", "r²SCAN single point (8 atoms, 7×7×7 k-mesh): 9 s on 4 vCPUs (Intel Xeon).", "Together these used 76 vCPU-seconds."]}}